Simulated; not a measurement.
{"material": "Pd₂Si on Ga₂AsSb(001)", "family": "semiconductors under one contact", "design": {"semiconductor": "Ga2AsSb", "face": "(001)", "contact": "Pd2Si"}, "name": "Pd₂Si on Ga₂AsSb(001)", "semiconductor": "Ga2AsSb", "semiconductor_face": "(001)", "contact": "Pd2Si", "contact_structure": "Fe₂P type", "contact_space_group": "P-62m", "spin": "none, so any magnetic order is left out", "terminating_element": null, "segregated_element": null, "method": "Periodic cells of alternating semiconductor and contact, each with two interfaces and its own orientation of the contact, which takes the strain. The learned potential PET-MAD chose each cell's endings and arrangement. Our DFT code then relaxed all but the semiconductor's middle in r²SCAN (PAW, 480 eV). A barrier joins r²SCAN's Fermi level to the bulk's HSE06 band edges through the electrostatic potential in that middle, with spin–orbit coupling in the valence edge. It and the interface energy are means of the cell's two interfaces. The interface energy is against the bulk semiconductor and the strained contact, whose strain energy is the learned potential's, at the chemical potentials given, which are in the middle of any range that is left free, and against the pure element for any added atoms. That with no reservoir has each cell at the potentials that favour it least, of those that the two crystals allow with the difference between the two mixed elements held as given. A relaxation has settled once its forces are under 0.12 eV/Å and the next step promises under 0.03 eV, or once they are under 0.35 eV/Å and two steps have gained under 0.03 eV.", "check_against_measurements": {"summary": "The calculated electron barriers were compared with 84 published values, for cleanly laid metals and a few silicides on 16 semiconductors, and their difference between two semiconductors under one contact was 0.42 eV off (root mean square), or 0.38 eV without two partly finished cases. Diamond, SiC, GaN and ZnO were then set aside, as their barriers had been 0.6 to 1.2 eV off in separate checks of changing the contact, and on the other eleven it was 0.30 eV off, against 0.58 eV for predicting none, with barriers that were 0.16 eV too low on average, and nearly 0.4 eV on ZnS, ZnTe and CdTe. The difference between two contacts on one III–V crystal was worse than predicting none, and so was that between two nitrides or other such compounds on Si or Ge. On Ge, counting a later comparison, six of the seven contacts that were calculated under 0.35 eV measure 0.49 to 0.60. The ordered alloys, InAs, GaSb, AlSb, AlP, BP, BAs, BeTe, CdSe, the polar faces of CdS, compound contacts on any of these but Si and Ge, hole barriers, interface energies and the effect of changing the face are unchecked.", "properties": {"electron barrier": {"bar": "missed, with an error in a change of 0.42 eV, against a bar of 0.40 and 1.50 for predicting no change, once two partly finished cases are counted", "least_change_taken_as_resolved": "0.45 eV"}}, "failed": {"a barrier's change between two contacts on one III–V crystal": "an error in a change of 0.22 eV, against a bar of 0.40 and 0.17 for predicting no change", "a barrier's change between two nitrides or other such compounds on Si or Ge": "an error in a change of 0.36 eV, against a bar of 0.40 and 0.26 for predicting no change"}}, "notes": ["arsenic's chemical potential is against its layers as r²SCAN relaxed them, which lie much further apart than in grey arsenic", "every interface is clean and at 0 K; the search lets the outer 3 to 4 Å of each crystal mix, which for a reactive metal can take up most or all of the contact, as that may be only 11 Å thick", "the search is short and can miss the lowest arrangement, and the barriers have no image lowering or band bending", "the k-mesh is shifted to leave out the zone's centre, so states at a band's very edge aren't sampled; a negative barrier means that the Fermi level lies in the band, and its size is rough", "VASP supplied the band edges' small steps from the k-mesh to the true extrema, and the spin–orbit shift", "the two mixed elements' chemical potentials differ as the energies of formation of GaAs and GaSb do, or as nearly as the contact allows", "Ga₂AsSb is an ordered crystal, which stands for the alloy with equal parts", "a parent compound's calculated gap is 0.2 to 0.4 eV too narrow, so this crystal's is probably narrower than the real alloy's"], "caution": "Some of these results are doubtful; see the notes after them.", "electron_barrier_eV": 0.16, "hole_barrier_eV": 0.26, "hse06_band_gap_eV": 0.41, "interface_energy_J_per_m2": 0.73, "interface_energy_with_no_reservoir_J_per_m2": 1.28, "values_are": "means over the cells", "cells_without_a_result": 0, "barrier_standard_error_eV": 0.1, "barrier_standard_error_is": "from the 0.14 eV by which such a contact's cells usually scatter", "chemical_potentials_against_the_elements_eV": {"Ga": -0.2, "As": -0.63, "Sb": -0.2, "Pd": -0.52, "Si": -1.04}, "cells": [{"contact_face": "(10-10)", "contact_strains_percent": [2.0, -5.7], "area_angstrom2": 87.2, "formula": "As20Ga45Pd67Sb20Si28", "electron_barrier_eV": 0.17, "hole_barrier_eV": 0.25, "interface_energy_J_per_m2": 0.72, "rough_electron_barriers_at_the_semiconductors_upper_and_lower_faces_from_the_field_in_its_middle_eV": [0.23, 0.1], "k_mesh": [4, 4, 1], "largest_force_eV_per_angstrom": 0.09, "relaxation_settled": true, "thickest_mixed_layer_angstrom": 1.7, "contact_atoms": 95, "contact_atoms_over_3.6_angstrom_from_the_semiconductors": 65, "structure_from_the_learned_potential": {"lattice_angstrom": [[4.176, 8.351, 0.0], [-8.351, 4.176, 0.0], [3.326, -2.737, 40.048]], "species": ["Pd", "Pd", "Pd", "Pd", "Pd", "Pd", "Pd", "Si", "Si", "Pd", "Pd", "Pd", "Pd", "Pd", "Si", "Si", "Pd", "Ga", "Pd", "Pd", "Ga", "Ga", "Ga", "Pd", "Pd", "Ga", "Sb", "Sb", "Sb", "Sb", "Sb", "Ga", "Ga", "Ga", "Ga", "Ga", "As", "As", "As", "As", "As", "Ga", "Ga", "Ga", "Ga", "Ga", "Sb", "Sb", "Sb", "Sb", "Sb", "Ga", "Ga", "Ga", "Ga", "Ga", "As", "As", "As", "As", "As", "Ga", "Ga", "Ga", "Ga", "Ga", "Sb", "Sb", "Sb", "Sb", "Sb", "Ga", "Ga", "Ga", "Ga", "Ga", "As", "As", "As", "As", "As", "Ga", "Ga", "Ga", "Ga", "Ga", "Sb", "Sb", "Sb", "Sb", "Sb", "Ga", "Ga", "Ga", "Ga", "Ga", "As", "As", "As", "As", "As", "Pd", "Ga", "Pd", "Pd", "Ga", "Ga", "Ga", "Ga", "Pd", "Pd", "Pd", "Pd", "Si", "Pd", "Pd", "Si", "Pd", "Pd", "Si", "Pd", "Pd", "Si", "Pd", "Pd", "Pd", "Pd", "Pd", "Si", "Si", "Si", "Si", "Pd", "Pd", "Pd", "Pd", "Pd", "Pd", "Pd", "Pd", "Si", "Si", "Si", "Si", "Pd", "Pd", "Pd", "Pd", "Pd", "Pd", "Pd", "Pd", "Si", "Si", "Si", "Si", "Pd", "Pd", "Pd", "Pd", "Pd", "Pd", "Pd", "Pd", "Si", "Si", "Si", "Si", "Pd", "Pd", "Pd", "Pd", "Pd", "Pd", "Pd", "Pd", "Si", "Si", "Si", "Si"], "cartesian_positions_angstrom": [[2.299, 6.613, -15.784], [-0.711, 5.596, -15.766], [-4.046, 4.361, -15.715], [-2.765, 11.749, -15.707], [1.387, 4.393, -14.474], [-1.76, 3.405, -14.294], [0.583, 1.586, -14.279], [0.497, 7.081, -14.199], [-2.647, 5.674, -14.281], [-0.774, 10.576, -14.147], [-4.742, 6.826, -14.257], [-3.974, 9.674, -14.215], [-1.853, 7.904, -14.108], [1.77, 9.09, -14.115], [3.731, 7.8, -14.153], [-5.728, 4.561, -13.898], [-0.705, 5.577, -12.752], [0.107, 3.29, -12.566], [-3.742, 4.529, -12.489], [2.254, 6.613, -12.479], [-5.372, 8.399, -12.435], [-2.222, 9.868, -12.201], [-2.422, 2.145, -12.044], [-0.046, 8.432, -12.089], [-6.242, 6.091, -11.949], [-2.252, 7.089, -11.583], [-4.249, 10.414, -10.463], [0.421, 6.23, -10.354], [-0.251, 10.564, -10.276], [-0.07, 1.981, -10.266], [-4.329, 6.268, -10.196], [0.029, 8.371, -8.757], [0.049, 4.122, -8.723], [-4.237, 8.428, -8.658], [-4.175, 12.411, -8.664], [-4.145, 4.205, -8.547], [-6.274, 4.167, -7.261], [2.071, 4.187, -7.26], [2.085, 8.358, -7.307], [-2.027, 4.197, -7.288], [-2.086, 8.35, -7.355], [-2.086, 10.405, -5.912], [-6.269, 6.272, -5.893], [2.079, 6.285, -5.902], [-2.079, 2.092, -5.913], [-2.086, 6.294, -5.917], [-4.176, 2.088, -4.326], [-4.176, 6.264, -4.326], [-4.176, 10.439, -4.326], [0.0, 2.088, -4.326], [0.0, 6.264, -4.326], [-4.176, 4.176, -2.748], [-4.176, 8.351, -2.748], [0.0, 0.0, -2.748], [0.0, 4.176, -2.748], [0.0, 8.351, -2.748], [-6.264, 4.176, -1.374], [2.088, 4.176, -1.374], [2.088, 8.351, -1.374], [-2.088, 4.176, -1.374], [-2.088, 8.351, -1.374], [-2.088, 10.439, 0.0], [-6.264, 6.264, 0.0], [2.088, 6.264, 0.0], [-2.088, 2.088, 0.0], [-2.088, 6.264, 0.0], [-4.176, 2.088, 1.579], [-4.176, 6.264, 1.579], [-4.176, 10.439, 1.579], [0.0, 2.088, 1.579], [0.0, 6.264, 1.579], [-4.176, 4.176, 3.158], [-4.176, 8.351, 3.158], [0.0, 0.0, 3.158], [0.0, 4.176, 3.158], [0.0, 8.351, 3.158], [-6.264, 4.176, 4.531], [2.088, 4.176, 4.531], [2.088, 8.351, 4.531], [-2.088, 4.176, 4.531], [-2.088, 8.351, 4.531], [-2.122, 10.455, 5.928], [-6.289, 6.252, 5.924], [2.103, 6.272, 5.927], [-2.063, 2.075, 5.87], [-2.081, 6.263, 5.907], [0.027, 10.406, 7.427], [0.011, 6.246, 7.497], [-4.174, 6.299, 7.489], [-0.036, 2.079, 7.515], [-4.195, 10.52, 7.59], [-3.938, 4.151, 8.959], [-0.076, 8.349, 9.044], [-4.152, 8.39, 9.111], [0.029, 4.177, 9.112], [4.006, 8.439, 9.257], [-5.97, 3.814, 10.293], [-6.216, 8.004, 10.432], [-2.104, 8.206, 10.438], [-2.009, 4.006, 10.519], [1.82, 8.376, 10.602], [-7.298, 5.755, 10.927], [-1.859, 10.33, 11.943], [0.273, 4.4, 12.021], [-1.588, 2.005, 11.97], [-1.957, 5.78, 12.269], [1.242, 6.68, 12.353], [-5.119, 4.819, 12.431], [-8.304, 4.293, 12.623], [0.246, 9.05, 12.804], [-5.727, 7.202, 12.788], [-2.719, 8.078, 12.851], [-3.382, 10.652, 14.042], [0.69, 3.051, 14.27], [-4.613, 3.119, 14.209], [-1.433, 4.102, 14.21], [-2.463, 1.976, 14.218], [1.658, 5.253, 14.341], [2.493, 7.942, 14.349], [-4.502, 8.517, 14.312], [-3.694, 5.833, 14.286], [-0.625, 6.841, 14.467], [-1.402, 9.261, 14.515], [-6.741, 4.958, 14.531], [-0.644, 1.725, 15.843], [-5.71, 7.098, 15.89], [-2.781, 7.93, 15.936], [0.498, 9.035, 15.931], [1.205, 6.715, 16.243], [-1.969, 5.61, 16.184], [-3.945, 12.007, 16.181], [-4.898, 4.718, 16.224], [-1.833, 10.562, 16.578], [-4.87, 9.769, 16.413], [-2.875, 3.283, 16.473], [0.254, 4.289, 16.607], [-0.745, 7.36, 17.781], [-3.938, 6.462, 17.941], [2.402, 8.513, 17.854], [-6.98, 5.343, 17.755], [0.22, 9.869, 18.186], [-2.96, 8.828, 18.186], [-0.902, 2.534, 18.159], [-6.07, 7.778, 18.176], [-4.7, 3.816, 18.503], [-3.749, 11.108, 18.545], [-1.734, 4.811, 18.501], [1.603, 5.896, 18.502], [-1.588, 10.034, 20.014], [-4.728, 8.96, 20.14], [-2.661, 2.699, 20.141], [0.45, 3.769, 19.958], [-6.597, 4.096, 20.017], [2.801, 7.242, 20.141], [-3.489, 5.193, 20.128], [-0.312, 6.16, 19.979], [0.648, 8.373, 20.076], [-2.393, 7.38, 20.098], [-0.342, 1.105, 20.091], [-5.672, 6.304, 20.119], [-4.82, 3.814, 21.604], [-3.652, 11.115, 21.646], [-1.569, 4.88, 21.59], [1.456, 5.84, 21.637], [0.211, 9.848, 22.012], [-2.921, 8.831, 21.992], [-0.881, 2.526, 22.009], [-6.07, 7.78, 22.01], [-7.052, 5.386, 22.407], [2.388, 8.405, 22.324], [-3.862, 6.396, 22.314], [-0.726, 7.464, 22.385], [-1.723, 10.534, 23.564], [-4.999, 9.737, 23.736], [-2.835, 3.265, 23.459], [0.274, 4.2, 23.564], [-5.049, 4.629, 23.891], [-3.915, 11.951, 23.972], [-1.835, 5.685, 23.885], [1.147, 6.684, 23.982]]}, "structure_relaxed_in_r2scan": {"lattice_angstrom": [[4.176, 8.351, 0.0], [-8.351, 4.176, 0.0], [3.325, -2.694, 40.008]], "species": ["Pd", "Pd", "Pd", "Pd", "Pd", "Pd", "Pd", "Si", "Si", "Pd", "Pd", "Pd", "Pd", "Pd", "Si", "Si", "Pd", "Ga", "Pd", "Pd", "Ga", "Ga", "Ga", "Pd", "Pd", "Ga", "Sb", "Sb", "Sb", "Sb", "Sb", "Ga", "Ga", "Ga", "Ga", "Ga", "As", "As", "As", "As", "As", "Ga", "Ga", "Ga", "Ga", "Ga", "Sb", "Sb", "Sb", "Sb", "Sb", "Ga", "Ga", "Ga", "Ga", "Ga", "As", "As", "As", "As", "As", "Ga", "Ga", "Ga", "Ga", "Ga", "Sb", "Sb", "Sb", "Sb", "Sb", "Ga", "Ga", "Ga", "Ga", "Ga", "As", "As", "As", "As", "As", "Ga", "Ga", "Ga", "Ga", "Ga", "Sb", "Sb", "Sb", "Sb", "Sb", "Ga", "Ga", "Ga", "Ga", "Ga", "As", "As", "As", "As", "As", "Pd", "Ga", "Pd", "Pd", "Ga", "Ga", "Ga", "Ga", "Pd", "Pd", "Pd", "Pd", "Si", "Pd", "Pd", "Si", "Pd", "Pd", "Si", "Pd", "Pd", "Si", "Pd", "Pd", "Pd", "Pd", "Pd", "Si", "Si", "Si", "Si", "Pd", "Pd", "Pd", "Pd", "Pd", "Pd", "Pd", "Pd", "Si", "Si", "Si", "Si", "Pd", "Pd", "Pd", "Pd", "Pd", "Pd", "Pd", "Pd", "Si", "Si", "Si", "Si", "Pd", "Pd", "Pd", "Pd", "Pd", "Pd", "Pd", "Pd", "Si", "Si", "Si", "Si", "Pd", "Pd", "Pd", "Pd", "Pd", "Pd", "Pd", "Pd", "Si", "Si", "Si", "Si"], "cartesian_positions_angstrom": [[2.308, 6.562, -15.776], [-0.72, 5.58, -15.743], [-4.026, 4.311, -15.684], [-2.826, 11.702, -15.705], [1.378, 4.379, -14.446], [-1.748, 3.403, -14.279], [0.542, 1.556, -14.249], [0.526, 7.049, -14.182], [-2.647, 5.647, -14.236], [-0.846, 10.536, -14.168], [-4.741, 6.802, -14.237], [-3.982, 9.654, -14.191], [-1.856, 7.873, -14.088], [1.736, 9.091, -14.089], [3.668, 7.779, -14.14], [-5.768, 4.546, -13.945], [-0.678, 5.59, -12.726], [0.104, 3.276, -12.539], [-3.827, 4.434, -12.526], [2.266, 6.566, -12.393], [-5.4, 8.348, -12.416], [-2.207, 9.828, -12.158], [-2.383, 2.153, -12.028], [-0.016, 8.405, -12.04], [-6.246, 6.01, -11.938], [-2.255, 7.091, -11.597], [-4.212, 10.461, -10.452], [0.41, 6.216, -10.326], [-0.235, 10.625, -10.308], [-0.065, 1.998, -10.241], [-4.319, 6.292, -10.216], [0.037, 8.406, -8.791], [0.048, 4.119, -8.69], [-4.252, 8.445, -8.681], [-4.152, 12.42, -8.655], [-4.139, 4.237, -8.545], [-6.266, 4.185, -7.252], [2.073, 4.198, -7.247], [2.093, 8.37, -7.314], [-2.026, 4.212, -7.272], [-2.088, 8.367, -7.38], [-2.084, 10.41, -5.919], [-6.267, 6.283, -5.888], [2.08, 6.295, -5.902], [-2.079, 2.094, -5.913], [-2.086, 6.316, -5.922], [-4.176, 2.088, -4.326], [-4.176, 6.264, -4.326], [-4.176, 10.439, -4.326], [0.0, 2.088, -4.326], [0.0, 6.264, -4.326], [-4.176, 4.176, -2.748], [-4.176, 8.351, -2.748], [0.0, 0.0, -2.748], [0.0, 4.176, -2.748], [0.0, 8.351, -2.748], [-6.264, 4.176, -1.374], [2.088, 4.176, -1.374], [2.088, 8.351, -1.374], [-2.088, 4.176, -1.374], [-2.088, 8.351, -1.374], [-2.088, 10.439, 0.0], [-6.264, 6.264, 0.0], [2.088, 6.264, 0.0], [-2.088, 2.088, 0.0], [-2.088, 6.264, 0.0], [-4.176, 2.088, 1.579], [-4.176, 6.264, 1.579], [-4.176, 10.439, 1.579], [0.0, 2.088, 1.579], [0.0, 6.264, 1.579], [-4.176, 4.176, 3.158], [-4.176, 8.351, 3.158], [0.0, 0.0, 3.158], [0.0, 4.176, 3.158], [0.0, 8.351, 3.158], [-6.264, 4.176, 4.531], [2.088, 4.176, 4.531], [2.088, 8.351, 4.531], [-2.088, 4.176, 4.531], [-2.088, 8.351, 4.531], [-2.103, 10.458, 5.926], [-6.264, 6.246, 5.928], [2.102, 6.272, 5.92], [-2.056, 2.075, 5.87], [-2.079, 6.267, 5.916], [0.044, 10.415, 7.427], [0.02, 6.275, 7.495], [-4.163, 6.312, 7.512], [-0.016, 2.089, 7.506], [-4.181, 10.507, 7.564], [-3.914, 4.15, 8.972], [-0.049, 8.375, 9.067], [-4.16, 8.415, 9.132], [0.077, 4.199, 9.088], [4.062, 8.405, 9.222], [-5.925, 3.801, 10.334], [-6.218, 8.006, 10.435], [-2.091, 8.209, 10.406], [-1.941, 3.995, 10.529], [1.886, 8.346, 10.599], [-7.317, 5.732, 10.909], [-1.915, 10.312, 11.939], [0.276, 4.415, 12.064], [-1.61, 1.991, 12.05], [-2.009, 5.727, 12.291], [1.214, 6.726, 12.345], [-5.089, 4.822, 12.455], [-8.278, 4.241, 12.591], [0.198, 9.077, 12.779], [-5.75, 7.186, 12.795], [-2.681, 8.042, 12.837], [-3.435, 10.628, 14.051], [0.699, 3.101, 14.304], [-4.681, 3.108, 14.238], [-1.432, 4.091, 14.226], [-2.54, 2.012, 14.254], [1.742, 5.302, 14.296], [2.489, 8.023, 14.333], [-4.463, 8.447, 14.315], [-3.706, 5.826, 14.312], [-0.597, 6.83, 14.486], [-1.428, 9.259, 14.505], [-6.792, 4.958, 14.555], [-0.668, 1.766, 15.862], [-5.731, 7.091, 15.887], [-2.756, 7.907, 15.944], [0.479, 9.023, 15.933], [1.241, 6.717, 16.235], [-1.953, 5.595, 16.189], [-3.988, 12.006, 16.191], [-4.939, 4.713, 16.235], [-1.858, 10.539, 16.58], [-4.852, 9.747, 16.417], [-2.921, 3.298, 16.476], [0.268, 4.338, 16.563], [-0.723, 7.341, 17.778], [-3.954, 6.47, 17.926], [2.391, 8.52, 17.848], [-7.006, 5.345, 17.743], [0.202, 9.88, 18.186], [-2.957, 8.83, 18.198], [-0.915, 2.552, 18.163], [-6.094, 7.772, 18.182], [-4.733, 3.825, 18.501], [-3.762, 11.106, 18.546], [-1.727, 4.813, 18.494], [1.614, 5.888, 18.499], [-1.599, 10.048, 20.007], [-4.728, 8.964, 20.15], [-2.686, 2.71, 20.119], [0.45, 3.771, 19.958], [-6.614, 4.104, 20.017], [2.788, 7.236, 20.138], [-3.494, 5.193, 20.108], [-0.312, 6.162, 19.984], [0.646, 8.381, 20.069], [-2.399, 7.372, 20.077], [-0.366, 1.105, 20.08], [-5.666, 6.296, 20.1], [-4.813, 3.822, 21.601], [-3.667, 11.118, 21.633], [-1.598, 4.857, 21.566], [1.471, 5.826, 21.632], [0.189, 9.857, 21.975], [-2.885, 8.848, 21.956], [-0.92, 2.516, 21.986], [-6.094, 7.768, 21.979], [-7.056, 5.39, 22.383], [2.372, 8.402, 22.328], [-3.874, 6.421, 22.293], [-0.73, 7.418, 22.359], [-1.744, 10.533, 23.544], [-5.002, 9.788, 23.748], [-2.833, 3.233, 23.478], [0.249, 4.177, 23.531], [-5.029, 4.637, 23.867], [-3.878, 11.971, 23.937], [-1.862, 5.663, 23.848], [1.114, 6.675, 23.951]]}}, {"contact_face": "(10-10)", "contact_strains_percent": [-1.1, -6.6], "area_angstrom2": 104.6, "formula": "As24Ga54Pd80Sb24Si35", "electron_barrier_eV": 0.15, "hole_barrier_eV": 0.26, "interface_energy_J_per_m2": 0.73, "k_mesh": [4, 2, 1], "largest_force_eV_per_angstrom": 0.054, "relaxation_settled": true, "thickest_mixed_layer_angstrom": 0.2, "contact_atoms": 115, "contact_atoms_over_3.6_angstrom_from_the_semiconductors": 75, "structure_from_the_learned_potential": {"lattice_angstrom": [[4.176, 8.351, 0.0], [-8.351, 8.351, 0.0], [-2.461, 5.891, 39.962]], "species": ["Pd", "Pd", "Pd", "Pd", "Pd", "Pd", "Pd", "Pd", "Pd", "Pd", "Si", "Si", "Si", "Si", "Pd", "Pd", "Pd", "Si", "Pd", "Pd", "Pd", "Pd", "Pd", "Pd", "Pd", "Ga", "Ga", "Ga", "Ga", "Ga", "Ga", "Sb", "Sb", "Sb", "Sb", "Sb", "Sb", "Ga", "Ga", "Ga", "Ga", "Ga", "Ga", "As", "As", "As", "As", "As", "As", "Ga", "Ga", "Ga", "Ga", "Ga", "Ga", "Sb", "Sb", "Sb", "Sb", "Sb", "Sb", "Ga", "Ga", "Ga", "Ga", "Ga", "Ga", "As", "As", "As", "As", "As", "As", "Ga", "Ga", "Ga", "Ga", "Ga", "Ga", "Sb", "Sb", "Sb", "Sb", "Sb", "Sb", "Ga", "Ga", "Ga", "Ga", "Ga", "Ga", "As", "As", "As", "As", "As", "As", "Ga", "Ga", "Ga", "Ga", "Ga", "Ga", "Sb", "Sb", "Sb", "Sb", "Sb", "Sb", "Ga", "Ga", "Ga", "Ga", "Ga", "Ga", "As", "As", "As", "As", "As", "As", "Ga", "Ga", "Ga", "Ga", "Ga", "Pd", "Ga", "Pd", "Pd", "Pd", "Pd", "Si", "Pd", "Pd", "Pd", "Si", "Pd", "Pd", "Si", "Si", "Si", "Pd", "Pd", "Pd", "Pd", "Pd", "Pd", "Pd", "Pd", "Pd", "Pd", "Si", "Si", "Si", "Si", "Si", "Pd", "Pd", "Pd", "Pd", "Pd", "Pd", "Pd", "Pd", "Pd", "Pd", "Si", "Si", "Si", "Si", "Si", "Pd", "Pd", "Pd", "Pd", "Pd", "Pd", "Pd", "Pd", "Pd", "Pd", "Pd", "Pd", "Pd", "Pd", "Pd", "Si", "Si", "Si", "Si", "Si", "Pd", "Pd", "Pd", "Pd", "Pd", "Si", "Si", "Si", "Si", "Si", "Pd", "Pd", "Pd", "Pd", "Pd", "Pd", "Pd", "Pd", "Pd", "Pd", "Si", "Si", "Si", "Si", "Si"], "cartesian_positions_angstrom": [[-3.39, 12.911, -15.661], [-4.093, 16.343, -15.685], [-0.699, 3.032, -15.69], [-2.418, 9.599, -15.651], [-1.542, 6.562, -15.654], [-2.814, 4.313, -14.593], [2.169, 9.238, -14.542], [-3.726, 7.427, -14.418], [2.88, 5.902, -14.434], [-4.544, 10.65, -14.21], [0.322, 1.513, -14.053], [-2.285, 11.499, -14.073], [-3.163, 14.776, -14.104], [-0.515, 5.004, -14.069], [-0.229, 10.344, -13.934], [-5.301, 5.192, -13.817], [1.455, 3.673, -13.754], [-1.579, 8.327, -13.664], [0.498, 7.192, -13.718], [-6.148, 8.43, -13.556], [-1.123, 3.027, -12.711], [-3.686, 12.885, -12.591], [3.778, 7.988, -12.573], [-1.928, 6.122, -12.392], [-2.307, 10.146, -12.074], [-3.551, 3.972, -12.249], [-4.022, 8.366, -12.164], [2.065, 5.694, -12.055], [1.551, 9.253, -12.097], [-6.196, 10.465, -11.891], [-6.1, 6.409, -11.71], [-0.065, 6.19, -10.464], [-0.266, 10.369, -10.357], [-0.092, 2.102, -10.396], [-4.206, 14.618, -10.301], [-4.115, 10.538, -10.201], [-3.856, 6.299, -10.24], [-0.025, 4.167, -8.748], [-0.007, 8.248, -8.731], [-0.036, 0.066, -8.709], [0.032, 12.459, -8.656], [-4.128, 8.403, -8.595], [-4.165, 12.616, -8.567], [-2.058, 12.559, -7.266], [-6.279, 8.366, -7.32], [-6.301, 12.537, -7.301], [2.069, 8.345, -7.325], [-2.063, 4.159, -7.295], [-2.048, 8.351, -7.262], [-2.079, 10.449, -5.896], [-6.262, 6.304, -5.901], [-6.267, 10.446, -5.916], [2.083, 6.27, -5.915], [2.084, 10.427, -5.913], [-2.089, 6.253, -5.902], [0.0, 10.439, -4.326], [-4.176, 6.264, -4.326], [-4.176, 10.439, -4.326], [-4.176, 14.615, -4.326], [0.0, 2.088, -4.326], [0.0, 6.264, -4.326], [-4.176, 4.176, -2.748], [-4.176, 8.351, -2.748], [-4.176, 12.527, -2.748], [0.0, 0.0, -2.748], [0.0, 4.176, -2.748], [0.0, 8.351, -2.748], [-2.088, 12.527, -1.374], [-6.264, 8.351, -1.374], [-6.264, 12.527, -1.374], [2.088, 8.351, -1.374], [-2.088, 4.176, -1.374], [-2.088, 8.351, -1.374], [-2.088, 10.439, 0.0], [-6.264, 6.264, 0.0], [-6.264, 10.439, 0.0], [2.088, 6.264, 0.0], [2.088, 10.439, 0.0], [-2.088, 6.264, 0.0], [0.0, 10.439, 1.579], [-4.176, 6.264, 1.579], [-4.176, 10.439, 1.579], [-4.176, 14.615, 1.579], [0.0, 2.088, 1.579], [0.0, 6.264, 1.579], [-4.176, 4.176, 3.158], [-4.176, 8.351, 3.158], [-4.176, 12.527, 3.158], [0.0, 0.0, 3.158], [0.0, 4.176, 3.158], [0.0, 8.351, 3.158], [-2.088, 12.527, 4.531], [-6.264, 8.351, 4.531], [-6.264, 12.527, 4.531], [2.088, 8.351, 4.531], [-2.088, 4.176, 4.531], [-2.088, 8.351, 4.531], [-2.103, 10.44, 5.904], [-6.284, 6.26, 5.909], [-6.271, 10.448, 5.918], [2.094, 6.262, 5.904], [2.121, 10.44, 5.895], [-2.084, 6.265, 5.915], [0.019, 10.487, 7.445], [-4.191, 6.231, 7.486], [-4.182, 10.464, 7.506], [0.017, 6.224, 7.503], [-0.001, 2.053, 7.525], [-4.19, 14.628, 7.515], [0.003, 8.39, 8.97], [-4.289, 8.335, 9.015], [-0.01, 4.136, 9.122], [-4.166, 12.553, 9.111], [-4.147, 4.161, 9.11], [-8.362, 8.328, 9.157], [-2.149, 8.374, 10.285], [-6.252, 12.4, 10.493], [2.028, 8.374, 10.515], [-2.064, 12.658, 10.521], [-2.103, 4.064, 10.566], [-6.266, 8.284, 10.566], [-1.108, 6.369, 11.325], [-1.921, 10.474, 11.65], [1.386, 6.039, 11.806], [-6.274, 10.322, 12.022], [-5.475, 6.342, 12.065], [-1.387, 2.12, 12.153], [0.467, 9.906, 12.198], [-4.227, 11.953, 12.465], [3.349, 7.431, 12.454], [-3.594, 8.723, 12.611], [-3.025, 5.467, 12.581], [-1.428, 4.005, 13.801], [-0.294, 6.169, 13.78], [-1.874, 12.806, 13.864], [-6.84, 7.851, 13.846], [-3.84, 14.124, 13.788], [0.656, 2.966, 13.867], [-1.133, 9.374, 14.032], [-3.062, 10.704, 14.117], [-2.309, 7.299, 14.086], [-0.403, 0.875, 14.068], [2.249, 5.218, 14.168], [0.525, 11.547, 14.271], [1.45, 8.508, 14.252], [-5.345, 10.09, 14.416], [-4.558, 6.646, 14.498], [-2.446, 5.336, 15.619], [-4.092, 12.338, 15.578], [3.516, 7.266, 15.591], [-1.542, 2.317, 15.706], [-3.317, 8.822, 15.7], [0.378, 9.801, 16.055], [-4.696, 4.718, 16.017], [-5.553, 8.207, 16.036], [-6.311, 11.672, 15.957], [1.25, 6.671, 15.927], [0.078, 4.599, 16.233], [-0.933, 7.639, 16.303], [-1.775, 11.046, 16.386], [-2.522, 14.434, 16.401], [-7.526, 9.508, 16.36], [-3.064, 3.499, 17.693], [-3.784, 6.816, 17.637], [-4.595, 10.335, 17.643], [-5.485, 13.714, 17.6], [2.091, 8.628, 17.633], [-0.865, 2.426, 18.016], [-1.683, 5.562, 17.944], [-2.56, 8.916, 17.983], [-3.406, 12.443, 17.932], [-4.167, 15.743, 17.972], [1.34, 3.141, 18.301], [0.448, 6.443, 18.378], [-0.393, 9.599, 18.394], [-1.239, 13.028, 18.437], [-6.144, 8.049, 18.37], [1.941, 10.312, 20.004], [-3.064, 5.312, 19.953], [-3.899, 8.696, 19.947], [-4.709, 12.12, 19.913], [2.789, 7.096, 19.958], [-0.617, 4.233, 19.915], [-1.485, 7.562, 20.1], [-2.303, 10.907, 20.065], [-3.108, 14.352, 20.062], [0.245, 0.972, 19.804], [1.646, 4.985, 19.919], [0.769, 8.24, 20.041], [-0.037, 11.546, 19.963], [-5.016, 6.607, 19.987], [-5.828, 10.019, 19.866], [1.319, 3.02, 21.495], [0.465, 6.299, 21.584], [-0.35, 9.713, 21.636], [-1.137, 13.037, 21.539], [-6.19, 8.214, 21.518], [-0.851, 2.245, 21.965], [-1.716, 5.63, 21.94], [-2.523, 9.005, 21.948], [-3.332, 12.468, 21.943], [-4.188, 15.808, 21.944], [-5.434, 13.639, 22.201], [1.998, 8.51, 22.347], [-2.925, 3.556, 22.294], [-3.809, 6.937, 22.267], [-4.526, 10.386, 22.236], [-0.034, 4.332, 23.641], [-0.793, 7.697, 23.703], [-1.695, 11.17, 23.651], [-2.456, 14.574, 23.48], [-7.578, 9.482, 23.615], [-6.241, 11.622, 23.752], [1.231, 6.455, 23.919], [0.284, 9.796, 24.026], [-4.667, 4.913, 23.879], [-5.453, 8.315, 23.847]]}, "structure_relaxed_in_r2scan": {"lattice_angstrom": [[4.176, 8.351, 0.0], [-8.351, 8.351, 0.0], [-2.484, 5.866, 39.95]], "species": ["Pd", "Pd", "Pd", "Pd", "Pd", "Pd", "Pd", "Pd", "Pd", "Pd", "Si", "Si", "Si", "Si", "Pd", "Pd", "Pd", "Si", "Pd", "Pd", "Pd", "Pd", "Pd", "Pd", "Pd", "Ga", "Ga", "Ga", "Ga", "Ga", "Ga", "Sb", "Sb", "Sb", "Sb", "Sb", "Sb", "Ga", "Ga", "Ga", "Ga", "Ga", "Ga", "As", "As", "As", "As", "As", "As", "Ga", "Ga", "Ga", "Ga", "Ga", "Ga", "Sb", "Sb", "Sb", "Sb", "Sb", "Sb", "Ga", "Ga", "Ga", "Ga", "Ga", "Ga", "As", "As", "As", "As", "As", "As", "Ga", "Ga", "Ga", "Ga", "Ga", "Ga", "Sb", "Sb", "Sb", "Sb", "Sb", "Sb", "Ga", "Ga", "Ga", "Ga", "Ga", "Ga", "As", "As", "As", "As", "As", "As", "Ga", "Ga", "Ga", "Ga", "Ga", "Ga", "Sb", "Sb", "Sb", "Sb", "Sb", "Sb", "Ga", "Ga", "Ga", "Ga", "Ga", "Ga", "As", "As", "As", "As", "As", "As", "Ga", "Ga", "Ga", "Ga", "Ga", "Pd", "Ga", "Pd", "Pd", "Pd", "Pd", "Si", "Pd", "Pd", "Pd", "Si", "Pd", "Pd", "Si", "Si", "Si", "Pd", "Pd", "Pd", "Pd", "Pd", "Pd", "Pd", "Pd", "Pd", "Pd", "Si", "Si", "Si", "Si", "Si", "Pd", "Pd", "Pd", "Pd", "Pd", "Pd", "Pd", "Pd", "Pd", "Pd", "Si", "Si", "Si", "Si", "Si", "Pd", "Pd", "Pd", "Pd", "Pd", "Pd", "Pd", "Pd", "Pd", "Pd", "Pd", "Pd", "Pd", "Pd", "Pd", "Si", "Si", "Si", "Si", "Si", "Pd", "Pd", "Pd", "Pd", "Pd", "Si", "Si", "Si", "Si", "Si", "Pd", "Pd", "Pd", "Pd", "Pd", "Pd", "Pd", "Pd", "Pd", "Pd", "Si", "Si", "Si", "Si", "Si"], "cartesian_positions_angstrom": [[-3.384, 12.891, -15.661], [-4.083, 16.361, -15.642], [-0.667, 3.053, -15.667], [-2.423, 9.64, -15.663], [-1.53, 6.583, -15.622], [-2.798, 4.325, -14.599], [2.169, 9.263, -14.536], [-3.734, 7.468, -14.411], [2.876, 5.882, -14.465], [-4.563, 10.687, -14.252], [0.298, 1.532, -14.013], [-2.286, 11.494, -14.041], [-3.158, 14.775, -14.104], [-0.511, 5.023, -14.035], [-0.233, 10.359, -13.972], [-5.296, 5.206, -13.863], [1.444, 3.679, -13.733], [-1.552, 8.342, -13.695], [0.523, 7.205, -13.707], [-6.185, 8.474, -13.542], [-1.137, 3.042, -12.674], [-3.648, 12.894, -12.61], [3.732, 7.908, -12.616], [-1.903, 6.206, -12.341], [-2.244, 10.143, -12.052], [-3.566, 3.991, -12.264], [-4.052, 8.399, -12.16], [2.073, 5.656, -12.047], [1.544, 9.261, -12.085], [-6.287, 10.457, -11.834], [-6.088, 6.437, -11.732], [-0.014, 6.17, -10.432], [-0.194, 10.31, -10.315], [-0.124, 2.102, -10.346], [-4.184, 14.644, -10.306], [-4.124, 10.522, -10.246], [-3.858, 6.283, -10.246], [-0.032, 4.161, -8.719], [-0.023, 8.207, -8.694], [-0.052, 0.065, -8.684], [0.031, 12.445, -8.677], [-4.119, 8.392, -8.612], [-4.164, 12.603, -8.591], [-2.058, 12.55, -7.28], [-6.277, 8.359, -7.322], [-6.295, 12.532, -7.301], [2.058, 8.332, -7.296], [-2.075, 4.152, -7.281], [-2.055, 8.335, -7.239], [-2.078, 10.443, -5.901], [-6.262, 6.296, -5.908], [-6.265, 10.44, -5.919], [2.084, 6.257, -5.909], [2.084, 10.422, -5.908], [-2.093, 6.237, -5.895], [0.0, 10.439, -4.326], [-4.176, 6.264, -4.326], [-4.176, 10.439, -4.326], [-4.176, 14.615, -4.326], [0.0, 2.088, -4.326], [0.0, 6.264, -4.326], [-4.176, 4.176, -2.748], [-4.176, 8.351, -2.748], [-4.176, 12.527, -2.748], [0.0, 0.0, -2.748], [0.0, 4.176, -2.748], [0.0, 8.351, -2.748], [-2.088, 12.527, -1.374], [-6.264, 8.351, -1.374], [-6.264, 12.527, -1.374], [2.088, 8.351, -1.374], [-2.088, 4.176, -1.374], [-2.088, 8.351, -1.374], [-2.088, 10.439, 0.0], [-6.264, 6.264, 0.0], [-6.264, 10.439, 0.0], [2.088, 6.264, 0.0], [2.088, 10.439, 0.0], [-2.088, 6.264, 0.0], [0.0, 10.439, 1.579], [-4.176, 6.264, 1.579], [-4.176, 10.439, 1.579], [-4.176, 14.615, 1.579], [0.0, 2.088, 1.579], [0.0, 6.264, 1.579], [-4.176, 4.176, 3.158], [-4.176, 8.351, 3.158], [-4.176, 12.527, 3.158], [0.0, 0.0, 3.158], [0.0, 4.176, 3.158], [0.0, 8.351, 3.158], [-2.088, 12.527, 4.531], [-6.264, 8.351, 4.531], [-6.264, 12.527, 4.531], [2.088, 8.351, 4.531], [-2.088, 4.176, 4.531], [-2.088, 8.351, 4.531], [-2.097, 10.436, 5.905], [-6.271, 6.255, 5.903], [-6.263, 10.449, 5.915], [2.086, 6.261, 5.909], [2.114, 10.439, 5.892], [-2.077, 6.266, 5.919], [0.022, 10.481, 7.446], [-4.182, 6.227, 7.471], [-4.176, 10.473, 7.495], [0.016, 6.232, 7.529], [0.0, 2.046, 7.504], [-4.184, 14.625, 7.485], [0.041, 8.404, 9.009], [-4.287, 8.335, 8.99], [-0.019, 4.112, 9.119], [-4.176, 12.568, 9.097], [-4.142, 4.157, 9.097], [-8.336, 8.322, 9.127], [-2.156, 8.384, 10.249], [-6.249, 12.383, 10.481], [2.112, 8.374, 10.513], [-2.065, 12.678, 10.486], [-2.119, 4.057, 10.562], [-6.253, 8.272, 10.543], [-1.145, 6.388, 11.342], [-2.051, 10.484, 11.627], [1.378, 6.002, 11.817], [-6.28, 10.31, 11.978], [-5.496, 6.319, 12.057], [-1.446, 2.098, 12.14], [0.391, 10.019, 12.217], [-4.251, 11.953, 12.511], [3.306, 7.463, 12.489], [-3.616, 8.681, 12.626], [-3.033, 5.436, 12.623], [-1.419, 4.01, 13.829], [-0.28, 6.193, 13.789], [-1.877, 12.777, 13.865], [-6.855, 7.832, 13.859], [-3.848, 14.115, 13.795], [0.656, 2.989, 13.845], [-1.148, 9.371, 14.034], [-3.087, 10.676, 14.121], [-2.317, 7.286, 14.094], [-0.392, 0.898, 14.052], [2.236, 5.222, 14.206], [0.524, 11.548, 14.32], [1.428, 8.553, 14.284], [-5.372, 10.07, 14.408], [-4.581, 6.622, 14.516], [-2.442, 5.346, 15.62], [-4.098, 12.318, 15.573], [3.494, 7.292, 15.581], [-1.546, 2.296, 15.708], [-3.339, 8.807, 15.693], [0.357, 9.804, 16.086], [-4.699, 4.729, 16.049], [-5.579, 8.197, 16.033], [-6.324, 11.658, 15.954], [1.224, 6.67, 15.931], [0.064, 4.578, 16.253], [-0.95, 7.651, 16.329], [-1.778, 11.041, 16.368], [-2.559, 14.427, 16.404], [-7.532, 9.515, 16.334], [-3.021, 3.494, 17.709], [-3.76, 6.831, 17.656], [-4.543, 10.36, 17.65], [-5.482, 13.72, 17.57], [2.066, 8.629, 17.64], [-0.838, 2.392, 18.018], [-1.678, 5.563, 17.933], [-2.547, 8.942, 17.968], [-3.397, 12.475, 17.923], [-4.17, 15.777, 17.954], [1.37, 3.107, 18.302], [0.448, 6.437, 18.376], [-0.399, 9.62, 18.422], [-1.22, 13.011, 18.434], [-6.14, 8.071, 18.36], [1.966, 10.323, 20.011], [-3.03, 5.31, 19.954], [-3.871, 8.71, 19.932], [-4.677, 12.137, 19.91], [2.819, 7.062, 19.932], [-0.598, 4.236, 19.863], [-1.468, 7.568, 20.125], [-2.285, 10.916, 20.122], [-3.075, 14.366, 20.046], [0.266, 0.971, 19.834], [1.661, 4.971, 19.905], [0.798, 8.231, 20.03], [-0.02, 11.552, 19.993], [-4.981, 6.61, 19.97], [-5.803, 10.028, 19.893], [1.318, 3.047, 21.498], [0.466, 6.273, 21.573], [-0.334, 9.693, 21.643], [-1.131, 13.063, 21.541], [-6.153, 8.194, 21.518], [-0.848, 2.255, 21.98], [-1.712, 5.625, 21.962], [-2.525, 9.032, 21.954], [-3.331, 12.521, 21.95], [-4.157, 15.778, 21.93], [-5.44, 13.64, 22.212], [2.031, 8.492, 22.281], [-2.921, 3.561, 22.287], [-3.762, 6.949, 22.255], [-4.509, 10.421, 22.251], [-0.067, 4.318, 23.634], [-0.824, 7.675, 23.668], [-1.725, 11.166, 23.621], [-2.472, 14.566, 23.504], [-7.577, 9.478, 23.579], [-6.266, 11.625, 23.768], [1.205, 6.459, 23.908], [0.249, 9.774, 24.018], [-4.684, 4.914, 23.88], [-5.454, 8.307, 23.84]]}}], "notes_on_the_results": {"notes": ["at electron barriers under 0.19 eV the Fermi level is inside r²SCAN's own conduction band, whose electrons may hold the barrier up", "in 1 of its 2 cells the two crystals have mixed, so the interface isn't abrupt: the barrier there is that of the mixed layer found, and not of the contact's own crystal and face, and the interface energy includes the heat of that reaction, as far as this thin cell and short search let it go", "the search could add or remove atoms at the chemical potentials given, as if from a reservoir, and the interface energy includes what that gained; had the two crystals been their only source, with pure elements left over or the alloy's proportions shifted, the same cells would give 1.28 J/m², or less if those elements reacted in turn", "along (001) this ordered alloy is a stack of pure planes, and the search tried only three of each face's four endings, so which parent compound's layer meets the contact, and a surplus of up to a plane, may come from that limit or from only a slight preference"]}, "run_times": ["structure search with the learned potential PET-MAD, 2 runs (180 to 217 atoms): 761 to 2,009 s each on 16 vCPUs (AMD EPYC).", "r²SCAN relaxation in our DFT code (180 atoms): 404 s on 16 vCPUs (Intel Xeon).", "r²SCAN single point in our DFT code (180 atoms): 779 s on 60 vCPUs (Intel Xeon).", "r²SCAN relaxation in our DFT code (217 atoms): 393 s on 60 vCPUs (AMD EPYC).", "r²SCAN single point in our DFT code (217 atoms): 268 s on 60 vCPUs (AMD EPYC)."]}